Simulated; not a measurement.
{"formula": "Li2AmBr6", "space_group": "P-31m", "property": "relaxed structure and formation energy", "method": {"name": "r²SCAN+rVV10", "program": "dft", "known_error": "On compounds of Pa to Cm in our tests, with or without rVV10, it missed over 50 measured formation enthalpies by 0.07 to 0.08 eV per atom and 147 volumes by 2.2% on average."}, "notes": ["DFT took every step of the relaxation. No distortion of lower symmetry was looked for, except any that an order of spins or orbitals brings, so the crystal may be unstable against one.", "The values with spin–orbit coupling rest on a further run, with no atom moved and the spins started along c. All the others leave it out. With Pa to Cm we haven't tested the coupling's effect on the formation energy against measurement, and it can differ much between functionals and between programs.", "The hull is built from a list of measured and predicted phases of these elements, in the same method. Most of those were relaxed by a learned potential and then loosely by DFT, which in a few left the potential's cell as it was.", "In our tests the cohesive energies of Th to Cm missed by up to 1 eV per atom.", "The density takes Am's mass number as 243.", "Nearly all the compounds of Am from which the hull is built are copies of like elements' compounds, so a missing competing phase is likelier than usual.", "A partly filled 5f shell has several states in r²SCAN, and a calculation can end in one that is up to 0.1 eV per atom above the lowest, with another gap and another ranking of the magnetic orders. In our tests against measurement, r²SCAN bound trivalent americium too weakly, by about 0.8 eV for each Am atom, and tetravalent by 0.4. So it can make americium divalent where it really isn't.", "The moments on americium are the spins alone, without the orbital moment, which opposes the spin and is usually as large or larger. The real moments on americium, and their order, may be quite different, or they may vanish.", "Americium has no stable isotope, so this crystal is radioactive.", "Its gap is called direct or indirect in the zone of the magnetic cell, which is twice as large as the crystal's primitive cell and folds its bands. r²SCAN puts the filled 5f levels of americium too high and the empty ones too low, so the real gap may be much wider than r²SCAN's, as it was by 1.5 to 2 eV in our tests of three dioxides.", "r²SCAN+rVV10 can choose the wrong magnetic order, or give one to a crystal that really has none."], "values": {"formation_energy_eV_per_atom": -1.546, "energy_above_hull_meV_per_atom": 44, "cohesive_energy_eV_per_atom": 3.19, "band_gap_eV": 0.34, "gap_is_direct": false, "least_direct_gap_eV": 0.35, "density_g_per_cm3": 4.86, "volume_Å3_per_atom": 27.95, "magnetic_order": "antiferromagnetic", "kind_of_order_is_decided_in_this_method": true, "net_moment_μB_per_formula_unit": 0.0, "formation_energy_with_spin_orbit_eV_per_atom": -1.577, "band_gap_with_spin_orbit_eV": 0.35, "dimensions_of_bonding": 2, "is_polar": false, "nearest_neighbours_Å": {"Li–Br": 2.73, "Am–Br": 2.77}, "neighbours": {"Li": "6 Br at 2.73 Å [LiBr₆ octahedron]", "Am": "6 Br at 2.77 Å [AmBr₆ octahedron]", "Br": "2 Li at 2.73 Å and 1 Am at 2.77 Å"}, "shortest_distances_of_other_pairs_Å": {"Li–Li": 3.96, "Li–Am": 3.96}, "lowest_mixture_of_other_formulas": [{"formula": "AmBr3", "space_group": "Cmcm", "share_of_atoms": 0.444, "formation_energy_eV_per_atom": -1.842, "structure_is_by_analogy": true}, {"formula": "LiBr", "space_group": "Fm-3m", "share_of_atoms": 0.444, "formation_energy_eV_per_atom": -1.736, "structure_is_from": "the Materials Project"}, {"formula": "Br2", "share_of_atoms": 0.111}], "energy_above_that_mixture_meV_per_atom": 44}, "structure": {"cell": {"a": 6.853, "c": 6.185}, "sites": [["Li", "2c", "1/3", "2/3", 0], ["Am", "1a", 0, 0, 0], ["Br", "6k", 0.3379, 0, 0.2454]], "relaxed_in": "r²SCAN+rVV10", "before_relaxation": {"source": "a calculated one, made by putting other elements into a structure from the Materials Project or the Crystallography Open Database, with its cell estimated from like compounds, by learned potentials and a fit to DFT's volumes", "space_group": "P-31m", "cell": {"a": 6.797, "c": 6.529}, "sites": [["Li", "2c", "1/3", "2/3", 0], ["Am", "1a", 0, 0, 0], ["Br", "6k", 0.334, 0, 0.2342]]}}, "notes_on_the_results": {"notes": ["Through its 6 Br, Li shares edges with 3 Li and 3 Am. Through its 6 Br, Am shares edges with 6 Li.", "The strongest bonds, judged by their lengths, form layers, and the shortest contact between those is Br–Br at 3.85 Å.", "The formation energy is relative to bcc Li, double hcp Am (antiferromagnetic in r²SCAN+rVV10, unlike the real metal) and solid Br₂.", "Another structure of this formula, one built by analogy with a form of Li₂UBr₆, in space group P-31c, lies 1 meV per atom below the crystal, which counts as a tie, and has nearly the same volume.", "The relaxed crystal is itself among the listed phases, one built by analogy with a form of Li₂UBr₆.", "In its magnetic order, a distortion strains the crystal by up to 1.8% and shifts atoms by up to 0.03 Å, which is averaged out in the structure that is given. Before that averaging, Am has 6 Br (4 at 2.76 and 2 at 2.79 Å).", "Spin–orbit coupling changes the gap by at most a third, and on average narrows the direct gaps by under a third of the least one, so the bands are taken not to be inverted by it."]}, "run_times": {"relaxation_and_ground_state": ["r²SCAN+rVV10 single point, 5 runs (9 atoms, spin-polarised): from 25 s (96 k-points, light settings) to 44 s (4×4×4 k-mesh) on 4 vCPUs, summing to 2.9 min.", "r²SCAN+rVV10 single point, 7 runs (spin-polarised, light settings): from 14 s (9 atoms, 96 k-points) to 65 s (36 atoms, 48 k-points) on 16 vCPUs (AMD EPYC), summing to 4.0 min.", "r²SCAN+rVV10 relaxation, 7 runs (spin-polarised): from 40 s (9 atoms, 144 k-points, 2 steps) to 5.5 min (18 atoms, 72 k-points, 5 steps) on 16 vCPUs, summing to 17 min.", "r²SCAN+rVV10 single point with band energies, 3 runs (18 atoms, spin-polarised): from 31 s (24 k-points, bands at 12 k-points) to 57 s (72 k-points, bands at 109 k-points) on 16 vCPUs (AMD EPYC), summing to 2.1 min.", "r²SCAN+rVV10+SOC single point with band energies, 2 runs (18 atoms, 24 k-points): 3.1 min (bands at 12 k-points) and 15 min (with a search for the band edges over many further k-points) on 16 vCPUs (AMD EPYC).", "Together these used 11 vCPU-hours."]}}